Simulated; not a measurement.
{"formula": "GaAl3N4", "space_group": "Pm", "property": "quasiparticle band gap", "method": {"name": "G₀W₀ from r²SCAN, without phonons or spin–orbit coupling, but for the values that name the coupling", "program": "dft", "known_error": "In our tests on 44 semiconductors without heavy atoms, none an oxide, G₀W₀ from r²SCAN missed the measured band gap by 0.15 eV on average, and was more often too wide."}, "notes": ["For the gap with spin–orbit coupling, each band edge is moved as the coupling moves it in r²SCAN.", "Excitons absorb light below this gap: by some tens of meV in a covalent semiconductor, by up to several tenths of an eV in an oxide, and by 1 to 4 eV where molecular ions or separate groups, such as NO₂⁻ or VO₄³⁻, hold them.", "The DFT code gives the quasiparticle levels, and our own scripts extrapolate them in plane waves and k-points and interpolate them onto a denser mesh of k-points."], "values": {"band_gap_eV": 5.53, "gap_type": "direct", "valence_top_at": "Γ", "conduction_bottom_at": "Γ", "least_direct_gap_eV": 5.53, "numerical_error_eV": 0.06, "quasiparticle_weight_at_valence_top": 0.8, "quasiparticle_weight_at_conduction_bottom": 0.83, "gap_between_the_same_states_in_r²SCAN_eV": 4.15, "gap_between_the_same_states_with_bare_exchange_eV": 12.2, "band_gap_with_spin_orbit_eV": 5.52, "least_direct_gap_with_spin_orbit_eV": 5.52}, "measured": ["Measured on Al0.75Ga0.25N (alloy, wurtzite, P63mc): band gap 5.25 eV (film, 300 K, deep-UV photoluminescence).", "Measured on Al3GaN4 (alloy, P63mc): band gap 5.2 eV (film, doped, 295 K, photoluminescence)."], "structure": {"cell": {"a": 5.038, "b": 3.125, "c": 5.411, "beta": 90.04}, "sites": [["Ga", "1a", 0, 0, 0], ["Al", "1a", 0.4985, 0, 0.3346], ["Al", "1b", 0.4988, 0.5, 0.8313], ["Al", "1b", 0.9992, 0.5, 0.4989], ["N", "1a", 0.3888, 0, 0.9999], ["N", "1a", 0.8761, 0, 0.3403], ["N", "1b", 0.3768, 0.5, 0.4991], ["N", "1b", 0.8741, 0.5, 0.8255]], "relaxed_in": "r²SCAN", "starting_structure": "a calculated one from the Materials Project"}, "ground_state": {"method": "r²SCAN", "program": "dft", "energy_above_hull_meV_per_atom": 4, "band_gap_eV": 4.15, "magnetic_order": "none"}, "notes_on_the_results": {"notes": ["On 96 k-points, with the screening and the empty bands cut off at 100 eV, G₀W₀'s gap is an unconverged 5.34 eV. Extrapolating the mesh, from 40 and 96 points, changes that by −0.01 eV. Extrapolating the basis, by runs with harder PAW files and cutoffs of up to 260 eV on a coarser mesh, and by a remainder that is fitted to higher cutoffs in small cells, changes it by +0.19 eV. The numerical error is about ±0.06 eV, mostly from the basis.", "Spin–orbit coupling changes r²SCAN's gap by under 0.02 eV."]}, "run_times": {"this_property": ["G₀W₀@r²SCAN quasiparticle energies with their ground state, 6 runs (8 atoms): from 7 s (12 k-points, 214 bands, 100 eV screening cutoff) to 4.5 min (12 k-points, 848 bands, 260 eV screening cutoff) on 4 vCPUs, summing to 8.0 min.", "r²SCAN single point with band energies, 2 runs (8 atoms, 108 k-points): 6 s (bands at 1 k-point) and 8 s (bands at 42 k-points) on 4 vCPUs (Intel Xeon).", "r²SCAN+SOC single point with band energies (8 atoms, 108 k-points, with a search for the band edges over many further k-points): 27 s on 4 vCPUs (Intel Xeon Platinum 8488C).", "Together these used 35 vCPU-minutes."]}}